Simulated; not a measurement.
{"series": "Knocking atoms off bare Mo(100), then modified (added F: 6 in the cell, or 7.6 per nm²), along the normal", "what_changes": "the kicked atoms", "about": "These values are gathered from the members' own records, and the series may have further members that aren't given here. A pair of members is compared in the methods that have both. The methods disagree on it if two put it in opposite orders, each by more than any stated margin, and it's otherwise too close to tell if one is within that margin. Signs are counted likewise. A percentage is null where the mean size is within the margin. Agreement between methods doesn't show that they're right.", "quantities": [{"quantity": "the least kick that takes it off, in eV", "methods_and_checks": ["Molecular dynamics in r²SCAN in VASP, on few k-points, with each threshold found to within 3%. Where surfaces are compared, each has one site, chosen for its few bonds to the host, and beside a foreign atom if any is. It needn't be the easiest site. A group's atoms all get the same velocity, and the threshold for a recoil of just one of them could be quite different. A sample was searched again in other functionals. Three thresholds in r²SCAN were checked against electron-beam damage. A threshold's largest part is the energy to free an atom, which was checked by 24 elements' cohesive energies, without zero-point or spin–orbit terms. In r²SCAN those are a mean of 0.36 eV (6%) off, and the differences between elements 0.51 eV (25%), of which 94% have the right sign. The three thresholds meet the marks that were set beforehand, but those differences miss theirs, of 20%, so a comparison between elemental solids is rough."], "members": [{"member": "F from atom 36, with 2 bonds to Mo", "note": "Its own record lists doubts.", "r²SCAN": 5.81}, {"member": "MoF from atom 32, with 9 bonds to Mo", "r²SCAN": 7.41}, {"member": "MoF from atom 33, with 11 bonds to F and Mo", "note": "It probably has to squeeze past another atom.", "r²SCAN": 8.41}, {"member": "MoF₂ from atom 33, with 11 bonds to Mo", "note": "MoF leaves.", "r²SCAN": 8.64}]}, {"quantity": "the frozen removal energy, in eV", "methods_and_checks": ["In VASP, on few k-points. The energy to take the kicked atoms far away with every atom frozen, theirs and the slab's, as single points on the r²SCAN structure. The slab and the free atoms are each neutral, and each the lowest that a few starting spins led to. The other methods start from r²SCAN's electronic states, and only rVV10 has long-range dispersion. Nothing relaxes, so it's more than a desorption energy. It can't be measured."], "members": [{"member": "F from atom 36, with 2 bonds to Mo", "note": "Its own record lists doubts.", "r²SCAN": 5.59, "r²SCAN+rVV10": 5.67, "PBEsol": 5.88, "RPBE": 5.17}, {"member": "MoF from atom 32, with 9 bonds to Mo", "r²SCAN": 7.02, "r²SCAN+rVV10": 7.47, "PBEsol": 8.39, "RPBE": 6.4}, {"member": "MoF from atom 33, with 11 bonds to F and Mo", "r²SCAN": 7.8, "r²SCAN+rVV10": 8.28, "PBEsol": 9.18, "RPBE": 6.94}, {"member": "MoF₂ from atom 33, with 11 bonds to Mo", "r²SCAN": 8.78, "r²SCAN+rVV10": 9.3, "PBEsol": 9.91, "RPBE": 7.58}], "agreement": {"margin": 0.1, "all methods": {"on_each_member's_sign": {"agree": 4, "disagree": 0}, "on_each_pair's_order": {"agree": 6, "disagree": 0}}, "r²SCAN+rVV10 against r²SCAN": {"on_each_member's_sign": {"agree": 4, "disagree": 0}, "on_each_pair's_order": {"agree": 6, "disagree": 0}, "mean_difference": 0.383, "mean_absolute_difference_as_percent_of_the_mean_size": 5.2, "mean_absolute_difference_in_changes_between_members_as_percent_of_their_mean_size": 13.0}, "PBEsol against r²SCAN": {"on_each_member's_sign": {"agree": 4, "disagree": 0}, "on_each_pair's_order": {"agree": 6, "disagree": 0}, "mean_difference": 1.04, "mean_absolute_difference_as_percent_of_the_mean_size": 14.3, "mean_absolute_difference_in_changes_between_members_as_percent_of_their_mean_size": 33.9}, "RPBE against r²SCAN": {"on_each_member's_sign": {"agree": 4, "disagree": 0}, "on_each_pair's_order": {"agree": 6, "disagree": 0}, "mean_difference": -0.775, "mean_absolute_difference_as_percent_of_the_mean_size": 10.6, "mean_absolute_difference_in_changes_between_members_as_percent_of_their_mean_size": 24.9}}}]}